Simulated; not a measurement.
{"formula": "Ag2GaAlO4", "space_group": "P-3m1", "property": "point defect", "of": {"defect": "Al vacancy"}, "method": {"name": "HSE06 supercell at one k-point, with the atoms held where r²SCAN left them after a search in PBEsol, and corrected for its size", "program": "VASP 6.6.1, with our DFT code for the band gap and the permittivities, and pydefect 0.10.1 for the correction", "known_error": "This sort of defect wasn't checked systematically, but donors' levels deeper than 0.1 eV were 0.3 eV from measured ones on average, and anion vacancies' 0.5 eV; it binds localised holes less deeply than our study in r²SCAN, by up to 2 eV in the widest gaps."}, "notes": ["Charges from +1 to −3 were calculated, in a supercell of 96 atoms whose images lie 10.2 Å apart. There, at one mean-value k-point, away from Γ, VASP relaxed 30 defect structures with PBEsol, and then, with r²SCAN, the best at each charge that the defect held. A relaxation stops, often at its first step in the second functional, once it is predicted to gain under 4 meV more in the first or 8 meV in the second, and that gain is counted. One that runs out of steps may have up to 50 meV left. The size correction (after Kumagai and Oba) uses a static permittivity of 8.2 to 11.4 by axis.", "At a charge of −1 or above, the vacancy's holes can bond the anions around it in many ways. So further starting structures brought those anions together, or moved one towards the empty site. The most promising new structures, if any, were also relaxed in r²SCAN, and count where it finds them clearly lower. A still lower one isn't ruled out.", "Only the nearest neighbours are listed, so longer bonds may be left out.", "The remaining notes are on the crystal's structure and ground state.", "r²SCAN puts Cu's and Ag's filled d levels too high, so such a compound's gap is typically 0.8 to 1.5 eV too narrow, and can close."], "caution": "Some of these results are doubtful; see the notes after them.", "structure": {"cell": {"a": 2.931, "c": 12.349}, "sites": [["Ag", "2d", "1/3", "2/3", 0.253], ["Ga", "1a", 0, 0, 0], ["Al", "1b", 0, 0, 0.5], ["O", "2d", "1/3", "2/3", 0.0827], ["O", "2d", "1/3", "2/3", 0.4238]], "relaxed_in": "r²SCAN", "starting_structure": "a calculated one from the Open Quantum Materials Database"}, "values": {"host_band_gap_eV": 2.42, "stable_charges": null, "transition_levels": [{"charges": "+1/-2", "above_valence_band_eV": null, "below_conduction_band_eV": null}, {"charges": "-2/-3", "above_valence_band_eV": 1.34, "below_conduction_band_eV": 1.08}]}, "ground_state": {"method": "r²SCAN", "program": "our DFT code", "energy_above_hull_meV_per_atom": 8, "magnetic_order": "none"}, "notes_on_the_results": {"notes": ["VASP then ran HSE06 on three of the defect's structures and on the perfect cell, with the atoms held. Those are the states that were stable in r²SCAN or might become so, and the hybrid hasn't tested any other charge. The valence-band top is the perfect cell's highest level, moved by r²SCAN's step from its k-point to the true top, and the gap of 2.4 eV is HSE06's by our DFT code.", "As the Fermi level rises through the gap, the defect's charge seems to go from +1 to −2, then −3. (+1/−2) isn't settled: at a charge of 0, a further hole may well be held like the one before it, but this method can't show by how much. The charge of +1 may not be stable at all, since the state at a charge of −1 may lie lower. (−2/−3) lies 1.34 eV above the valence-band top and 1.08 eV below the conduction-band bottom.", "Counting from the valence-band top, the study from r²SCAN's energies, in the same gap, has (+1/−2) unsettled at 0.27 eV; (−2/−3) at 1.44 eV. That study's energy at a charge of −2 isn't plain r²SCAN's, whose self-interaction tends to spread a carrier. The trapped hole's energy is taken from its orbital, as calculated in the same structure without that carrier. Not all of that study's levels are settled.", "At a charge of −3, its 6 nearest O (at first 1.94 Å away) move about 0.25 Å outwards. At a charge of −2, with one unpaired electron and 62% of the atoms' spin on one O, its 6 nearest O (at first 1.94 Å away) move about 0.25 Å outwards. At a charge of +1, one O atom nearby moves 1.8 Å, into the empty site, and then has 2 O at 1.50 Å.", "At a charge of +1, HSE06 leaves a force of 1.4 eV/Å, net of any in the perfect cell, on an atom, so that state might gain up to some tenths of an eV by relaxing. With self-interaction taken out, the study in r²SCAN traps a hole 1.44 eV from the valence-band top, at a charge of −2. Methods can differ by half an eV or more on such a carrier, even on one structure.", "These further numbers aren't settled. By HSE06's own states, at +1, −2 and −3, (+1/−2) lies 0.43 eV above the valence-band top.", "HSE06 often makes so wide a gap too narrow, by a few tenths of an eV or, in the widest, by over 2 eV, so levels may lie further from one edge or both than is given, and one just inside the true gap may be missed."]}, "run_times": {"this_property": ["Our DFT code, r²SCAN single point (8 atoms, 128 k-points): 5 s on 4 vCPUs (AMD EPYC).", "Our DFT code, HSE06 single point with band energies (8 atoms, 225 k-points, bands at 3 k-points): 62 s on 16 vCPUs (AMD EPYC).", "Our DFT code, r²SCAN single point with band energies (8 atoms, 225 k-points, bands at 4 k-points): 7 s on 4 vCPUs (AMD EPYC).", "Our DFT code, r²SCAN DFPT Γ-point phonons, permittivity and Born charges with their ground state (8 atoms, 225 k-points, further k-points of its own for the field's response): 18 s on 16 vCPUs (AMD EPYC).", "pydefect, finite-size charge corrections, 42 runs: 2 to 4 s each on 4 vCPUs, summing to 95 s.", "Its runs, timed or not, include those on the perfect crystal, and the semilocal search for the defect's structures."]}}